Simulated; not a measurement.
{"formula": "TlCaPO4", "space_group": "P2_1/m", "property": "electric field gradients and quadrupole couplings", "method": {"name": "r²SCAN+rVV10", "program": "dft", "known_error": "In our tests on 74 crystals, 83 quadrupole couplings of various elements lay typically 10% from the measured ones, and within 25% four times in five, though small ones can be far off."}, "notes": ["The gradients are for atoms at rest. Vzz is the tensor's principal value of largest size. A coupling is the size of eQVzz/h, for the isotope's tabulated quadrupole moment Q (Stone, IAEA, INDC(NDS)-0833, 2021). A site's number counts its element's sites in the structure's order.", "Spin–orbit coupling is left out, which can move the gradients at and beside Tl. In our tests it moved some heavy elements' by next to nothing, and Bi's in Bi₂Se₃ by over half.", "We haven't compared a gradient at Tl with measurement, so the known error doesn't cover it.", "The remaining notes are on the crystal's structure and ground state.", "The gap in r²SCAN+rVV10 is typically 20 to 30% too narrow, by our tests.", "With spin–orbit coupling a gap in r²SCAN+rVV10 is usually too narrow, so it needn't be nearer the real one than the gap without."], "structure": {"cell": {"a": 5.709, "b": 5.443, "c": 7.394, "beta": 106.75}, "sites": [["Tl", "2e", 0.2164, 0.25, 0.4167], ["Ca", "2e", 0.2664, 0.25, 0.9361], ["P", "2e", 0.7332, 0.25, 0.8431], ["O", "2e", 0.8882, 0.25, 0.7038], ["O", "2e", 0.9072, 0.25, 0.0469], ["O", "4f", 0.4367, 0.5229, 0.1844]], "relaxed_in": "r²SCAN+rVV10", "starting_structure": "a calculated one from the Alexandria database"}, "values": {"sites": {"Tl": {"Vzz_1e21_V_per_m2": 8.95, "asymmetry": 0.01}, "Ca": {"Vzz_1e21_V_per_m2": 2.17, "asymmetry": 0.76, "isotope": "43Ca", "quadrupole_coupling_size_MHz": 2.14, "highest_NQR_line_MHz": 0.43}, "P": {"Vzz_1e21_V_per_m2": -0.86, "asymmetry": 0.21}, "O1": {"Vzz_1e21_V_per_m2": 7.34, "asymmetry": 0.14, "Vzz_axis": "towards a neighbouring P", "isotope": "17O", "quadrupole_coupling_size_MHz": 4.54, "highest_NQR_line_MHz": 1.36}, "O2": {"Vzz_1e21_V_per_m2": 7.85, "asymmetry": 0.04, "Vzz_axis": "towards a neighbouring P", "isotope": "17O", "quadrupole_coupling_size_MHz": 4.86, "highest_NQR_line_MHz": 1.46}, "O3": {"Vzz_1e21_V_per_m2": 6.97, "asymmetry": 0.2, "Vzz_axis": "towards a neighbouring P", "isotope": "17O", "quadrupole_coupling_size_MHz": 4.31, "highest_NQR_line_MHz": 1.28}}}, "ground_state": {"method": "r²SCAN+rVV10", "program": "dft", "energy_above_hull_meV_per_atom": 55, "magnetic_order": "none"}, "notes_on_the_results": {"notes": ["By Löwdin's projections, O1's p orbital along the axis of Vzz holds 1.56 electrons, and the two across it 1.75 each on average; O2's p orbital along the axis of Vzz holds 1.55 electrons, and the two across it 1.77 each on average; O3's p orbital along the axis of Vzz holds 1.57 electrons, and the two across it 1.75 each on average. These counts move charge from anions to cations, so they compare only between sites with like neighbours, and to about 0.03 electron. In our tests such counts followed large changes of a gradient, but not always those of about 10%."]}, "run_times": {"this_property": ["r²SCAN+rVV10 single point with electric field gradients (14 atoms, 180 k-points): 5 s on 16 vCPUs (AMD EPYC).", "r²SCAN+rVV10 single point (14 atoms, 180 k-points): 13 s on 16 vCPUs (Intel Xeon).", "Together these used 4.8 vCPU-minutes."]}}